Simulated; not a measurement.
{"formula": "FrKTe", "space_group": "Pnma", "property": "electric field gradients and quadrupole couplings", "method": {"name": "r²SCAN+rVV10", "program": "dft", "known_error": "In our tests on 74 crystals, 83 quadrupole couplings of various elements lay typically 10% from the measured ones, and within 25% four times in five, though small ones can be far off."}, "notes": ["The gradients are for atoms at rest. Vzz is the tensor's principal value of largest size. A coupling is the size of eQVzz/h, for the isotope's tabulated quadrupole moment Q (Stone, IAEA, INDC(NDS)-0833, 2021).", "Spin–orbit coupling is left out, which can move the gradients at and beside Te. In our tests it moved some heavy elements' by next to nothing, and Bi's in Bi₂Se₃ by over half.", "We haven't compared a gradient at Fr with measurement, so the known error doesn't cover it.", "The remaining notes are on the crystal's structure and ground state.", "Nearly all the compounds of Fr from which the hull is built are copies of like elements' compounds, so a missing competing phase is likelier than usual.", "The gap in r²SCAN+rVV10 is typically 20 to 30% too narrow, by our tests.", "With spin–orbit coupling a gap in r²SCAN+rVV10 is usually too narrow, so it needn't be nearer the real one than the gap without."], "values": {"sites": {"Fr": {"Vzz_1e21_V_per_m2": 8.59, "asymmetry": 0.05}, "K": {"Vzz_1e21_V_per_m2": 0.62, "asymmetry": 0.25, "Vzz_axis": "at 68° to its shortest bond (to Te)", "isotope": "39K", "quadrupole_coupling_size_MHz": 0.903, "highest_NQR_line_MHz": 0.456}, "Te": {"Vzz_1e21_V_per_m2": 1.13, "asymmetry": 0.02}}}, "structure": {"cell": {"a": 9.409, "b": 5.758, "c": 10.163}, "sites": [["Fr", "4c", 0.0085, 0.25, 0.1907], ["K", "4c", 0.1513, 0.25, 0.5792], ["Te", "4c", 0.2798, 0.25, 0.9002]], "relaxed_in": "r²SCAN+rVV10", "starting_structure": "a guess, made by putting other elements into another crystal's structure, with its cell estimated from like compounds, by learned potentials and a fit to DFT's volumes"}, "ground_state": {"method": "r²SCAN+rVV10", "program": "dft", "energy_above_hull_meV_per_atom": 0, "magnetic_order": "none"}, "run_times": {"this_property": ["r²SCAN+rVV10 single point with electric field gradients (12 atoms, 72 k-points): 56 s on 4 vCPUs (Intel Xeon)."]}}